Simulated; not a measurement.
{"formula": "Sc6GeS3", "space_group": "P2_1/m", "property": "relaxed structure and formation energy", "method": {"name": "r²SCAN", "program": "dft", "known_error": "On compounds other than oxides and halides in our tests, it missed measured formation enthalpies by 0.06 eV per atom and volumes by 1.6% on average. Its competing phases and elements may have used any of our builds. Put on one zero, their energies agreed within 0.13 meV per atom in nine of ten, but about one magnetic run in fifty ended in another state."}, "notes": ["A learned potential took the relaxation's first steps, and DFT finished it. No distortion of lower symmetry was looked for, except any that an order of spins or orbitals brings, so the crystal may be unstable against one.", "The hull is built from a list of measured and predicted phases of these elements, in the same method. Most of those were relaxed by a learned potential and then loosely by DFT, which in a few left the potential's cell as it was.", "In our tests the cohesive energies of 22 transition metals missed by 0.4 eV per atom on average, and a compound carries its elements' errors in proportion.", "The states at the Fermi level are averaged over about 0.1 eV.", "A label such as Sc1 counts that element's sites, in the structure's order.", "The formation energy is relative to hcp Sc (ferromagnetic in r²SCAN, unlike the real metal; the moments lower that metal by about 40 meV per Sc atom), diamond Ge and orthorhombic S₈.", "Our list of phases has no other structure of this formula, so none was compared."], "values": {"formation_energy_eV_per_atom": -1.462, "energy_above_hull_meV_per_atom": 57, "cohesive_energy_eV_per_atom": 5.15, "band_gap_eV": 0.0, "states_at_fermi_level_per_eV_per_atom": 0.68, "unenhanced_sommerfeld_coefficient_mJ_per_K2_per_mol_of_atoms": 1.6, "density_g_per_cm3": 3.67, "volume_Å3_per_atom": 19.83, "magnetic_order": "none", "dimensions_of_bonding": 3, "is_polar": false, "nearest_neighbours_Å": {"Sc–S": 2.48, "Sc–Ge": 2.72}, "neighbours": {"Sc1": "2 S at 2.54 Å, 3 Ge (2 at 2.72 and 1 at 2.98 Å) and 11 Sc at 3.17 to 3.70 Å", "Sc2 and Sc3": "3 S at 2.48 to 2.59 Å, 2 Ge at 2.74 to 2.78 Å and 11 Sc at 3.21 to 3.70 Å", "Sc4": "4 S (1 at 2.58, 2 at 2.59 and 1 at 2.68 Å) and 7 Sc at 3.39 to 3.70 Å", "Sc5": "3 S (1 at 2.51 and 2 at 2.56 Å), 1 Ge at 3.15 Å and 6 Sc at 3.37 to 3.55 Å", "Sc6": "3 S (2 at 2.50 and 1 at 2.64 Å) and 6 Sc at 3.40 to 3.58 Å", "Ge": "8 Sc at 2.72 to 3.15 Å", "S1": "6 Sc at 2.48 to 2.54 Å [SSc₆ octahedron, angles 84 to 96°]", "S2": "6 Sc (3 at 2.56, 2 at 2.57 and 1 at 2.58 Å) [SSc₆ octahedron, angles 85 to 102°]", "S3": "6 Sc (4 at 2.59, 1 at 2.64 and 1 at 2.68 Å) [SSc₆ octahedron, angles 80 to 100°]"}, "shortest_distances_of_other_pairs_Å": {"Ge–Ge": 3.7}, "lowest_mixture_of_other_formulas": [{"formula": "ScS", "space_group": "P6_3/mmc", "share_of_atoms": 0.6, "formation_energy_eV_per_atom": -2.123, "structure_is_by_analogy": true}, {"formula": "Sc5Ge3", "space_group": "P6_3/mcm", "share_of_atoms": 0.267, "formation_energy_eV_per_atom": -0.919, "structure_is_from": "the Materials Project"}, {"formula": "Sc", "share_of_atoms": 0.133}], "energy_above_that_mixture_meV_per_atom": 57}, "structure": {"cell": {"a": 10.771, "b": 3.703, "c": 10.972, "beta": 114.98}, "sites": [["Sc", "2e", 0.0428, 0.25, 0.4069], ["Sc", "2e", 0.2564, 0.25, 0.7676], ["Sc", "2e", 0.4133, 0.25, 0.5754], ["Sc", "2e", 0.4536, 0.25, 0.1286], ["Sc", "2e", 0.7768, 0.25, 0.719], ["Sc", "2e", 0.9078, 0.25, 0.0626], ["Ge", "2e", 0.7779, 0.25, 0.4327], ["S", "2e", 0.0268, 0.25, 0.7686], ["S", "2e", 0.4039, 0.25, 0.3386], ["S", "2e", 0.6576, 0.25, 0.0499]], "relaxed_in": "r²SCAN", "before_relaxation": {"source": "a calculated one from the Alexandria database", "space_group": "P2_1/m", "cell": {"a": 10.788, "b": 3.715, "c": 10.957, "beta": 114.97}, "sites": [["Sc", "2e", 0.0425, 0.25, 0.4064], ["Sc", "2e", 0.2556, 0.25, 0.7687], ["Sc", "2e", 0.4141, 0.25, 0.5751], ["Sc", "2e", 0.4539, 0.25, 0.1275], ["Sc", "2e", 0.7749, 0.25, 0.7181], ["Sc", "2e", 0.905, 0.25, 0.06], ["Ge", "2e", 0.7771, 0.25, 0.4321], ["S", "2e", 0.0254, 0.25, 0.77], ["S", "2e", 0.4039, 0.25, 0.3379], ["S", "2e", 0.6573, 0.25, 0.0493]]}}, "notes_on_the_results": {"notes": ["Through its 2 to 4 S, each Sc shares edges with 1 to 3 Sc, and corners with 8 to 14 Sc (Sc–S–Sc 80 to 179°). That count leaves out Ge.", "No lower state came from starting with parallel or opposed spins. The first, coarse run had moments, which died in the relaxation."]}, "run_times": {"relaxation_and_ground_state": ["The learned potential PET-MAD, first guess at the structure, which DFT may not use (20 atoms): 16 s on 4 vCPUs (AMD EPYC).", "r²SCAN single point, 6 runs (20 atoms, spin-polarised): from 49 s to 3.8 min (both of those: 90 k-points, light settings) on 4 vCPUs, summing to 13 min.", "r²SCAN single point, 7 runs: from 6 s (20 atoms, 100 k-points, light settings) to 2.0 min (40 atoms, 48 k-points, spin-polarised, light settings) on 16 vCPUs, summing to 4.1 min.", "r²SCAN relaxation, 2 runs (20 atoms, 100 k-points, spin-polarised): 63 s (6 steps) and 2.0 min (7 steps) on 16 vCPUs.", "r²SCAN single point with band energies (20 atoms, 140 k-points, bands at 191 k-points): 28 s on 16 vCPUs (Intel Xeon).", "Together these used 2.9 vCPU-hours."]}}